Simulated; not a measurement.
{"formula": "Na3Ce2TiSe6", "space_group": "C2/m", "property": "effective masses", "method": {"name": "r²SCAN+rVV10 without spin–orbit coupling or phonons, as the bare bands' conductivity masses, averaged over each edge's carriers at 300 K", "program": "The DFT code and BoltzTraP2 26.3.1", "known_error": "We have no test on magnets or on bands as narrow as its holes', whose masses depend strongly on the functional, and whose real carriers often hop as small polarons."}, "notes": ["A carrier's mass is the harmonic mean over directions.", "The distance to the next band is the least at one k-point, among the states within 0.1 eV of the edge.", "A density-of-states mass is that of one band with both spins which would hold as many carriers.", "The moments are held in their order, which a real crystal may have lost at 300 K. Another order, even of nearly the same energy, can halve or double a heavy mass.", "Values are capped at 50 mₑ. A heavier mass is only rough, and the interpolation's noise can make it far too light.", "Coordinates of k are in the reciprocal axes of the conventional cell.", "The remaining notes are on the crystal's structure and ground state.", "r²SCAN leaves the 4f electron of trivalent Ce at the Fermi level, which can make an insulator a metal. A partly filled 4f shell has several states in r²SCAN, and a calculation can end in one that is up to 0.1 eV per atom above the lowest.", "Beside the open 4f shell of trivalent Ce, Eu or Yb, the gap in r²SCAN+rVV10 usually opens at the 4f levels, and was 4 to 8 times too narrow in our tests on five oxides.", "r²SCAN+rVV10 can choose the wrong magnetic order, or give one to a crystal that really has none."], "caution": "Some of these results are doubtful; see the notes after them.", "values": {"electron_mass_mₑ": 1.7, "electron_masses_by_direction_mₑ": {"at 4° from [10−1]": 1.3, "at 4° from [101]": 1.9, "along b": 2.2}, "electron_density_of_states_mass_mₑ": 1.5, "effective_density_of_conduction_states_at_300_K_per_cm3": 4.7e+19, "conduction_bottom_at": "zone-boundary point k = (0.5, 0.5, −0.5)", "distance_to_the_next_conduction_band_of_its_spin_eV": 0.08, "distance_to_the_conduction_bottom_of_the_other_spin_eV": 0.44, "hole_mass_mₑ": 50, "hole_masses_by_direction_mₑ": {"along a": 32, "along b": 38, "normal to the ab plane": "over 50"}, "hole_density_of_states_mass_mₑ": 14, "effective_density_of_valence_states_at_300_K_per_cm3": 1.4e+21, "valence_top_at": "Γ", "distance_to_the_next_valence_band_of_its_spin_eV": 0.0, "distance_to_the_valence_top_of_the_other_spin_eV": 1.48}, "structure": {"cell": {"a": 7.186, "b": 12.374, "c": 7.251, "beta": 108.99}, "sites": [["Na", "2a", 0, 0, 0], ["Na", "4g", 0, 0.3304, 0], ["Ce", "4h", 0, 0.1687, 0.5], ["Ti", "2d", 0, 0.5, 0.5], ["Se", "4i", 0.2736, 0, 0.7247], ["Se", "8j", 0.2341, 0.346, 0.7345]], "relaxed_in": "r²SCAN+rVV10", "starting_structure": "a calculated one from the Alexandria database"}, "ground_state": {"method": "r²SCAN+rVV10", "program": "dft", "energy_above_hull_meV_per_atom": 40, "magnetic_order": "ferromagnetic", "kind_of_order_is_decided_in_this_method": false}, "notes_on_the_results": {"notes": ["Holes, whose edge lies at Γ: 31.8 mₑ along a, 37.8 along b and 400 normal to the ab plane, with a harmonic mean of 49.6. Their density-of-states mass, that of one band with both spins which would hold as many carriers as all their valleys do, is 14.3 mₑ. At the edge's own wavevector, the next band of its spin lies 0.10 eV lower. Among the states within 0.1 eV of the edge, that vertical distance falls to zero. The other spin's edge lies about 1.48 eV lower.", "HSE06 puts the valence top near k = (0, 0.67, 0.33), so the holes' masses may differ from these.", "The gap of these bands, 0.16 eV, is well under HSE06's, 2.04, but HSE06 can overstate the gaps of such compounds, so either may be the nearer.", "The real crystal may be a metal, without these band edges.", "The conduction band may be cerium's 4f, which r²SCAN misplaces.", "The remaining notes are on the crystal's structure and ground state.", "The magnetic order is undecided, since the lowest states are too close to rank with confidence.", "The gap depends on the order: in r²SCAN+rVV10 and on the same k-points, another state, with opposed spins and no net moment, has a gap that is 0.08 eV wider."]}, "run_times": {"this_property": ["r²SCAN+rVV10 single point with band energies, 5 runs (12 atoms, 192 k-points, spin-polarised): from 2.6 min to 4.6 min (both of those: bands at 320 k-points) on 16 vCPUs (Intel Xeon), summing to 16 min.", "BoltzTraP2, band interpolation and Boltzmann transport (12 atoms, 6 bands, 419 irreducible k-points): 5 s on 4 vCPUs (AMD EPYC).", "Together these used 4.4 vCPU-hours."]}}